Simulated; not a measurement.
{"what": "The least recoil energy that knocks GaF off a surface, as in sputtering and in the ion step of plasma atomic layer etching", "surface": "a rearranged form of amorphous InGaZnO₄ with OH, then modified (OH replaced by F: 8 in the cell, or 6.9 per nm²)", "kick": "It's given to the group GaF, led by its Ga, with ligands that it shared with its neighbours, along the outward normal. All its atoms get the same velocity, whereas a real collision usually hits one. Of a recoil of the Ga alone, only 79% would be the motion of the group as a whole, so its threshold could be quite different.", "series": "Other records change the material, its ending, the modifier, its coverage, the kicked atoms or the angle.", "method": "Born–Oppenheimer molecular dynamics in plane-wave PAW DFT, with r²SCAN in VASP, a cutoff of 400 eV and no dipole correction. It has Γ alone, Gaussian smearing of 0.08 eV, whose free energy it follows, and the PAW files F, Ga_d, H, In_d, O and Zn.", "search": "The kicked atoms are given one common velocity, and the rest start still, at 0 K. Velocity Verlet moves them on VASP's forces, with no thermostat and a time step that keeps each move under about 0.1 Å. As bonds stretch, the electrons are solved again from spin-polarised starts, and a lower state is taken. A trial near the threshold then goes back to about where that state became the lower. The energy that it still gains is added to the outward motion of the kicked atoms and their ligands. A trial ends once the leading atom has turned back, or has come clear, with whatever it carries, by 2.5 Å more than the covalent radii's sum and at least 4 Å, or by 0.8 Å less once it's over the whole slab and pulled by under 0.2 eV/Å. One that does neither in 1.6 ps or 700 steps, or that nears the slab's next image, counts as not leaving. One that is clear counts as leaving if it has energy to spare. That is its kinetic energy along the normal, less the binding that remains and the numerical drift of the total energy, of which a hot molecule, or one with atoms that weren't kicked, is charged only its rise's share. The binding comes from the slab and the fragment calculated apart, each neutral and as it stands. Kicks are tried until one that takes it off and one that doesn't lie within 6%. That assumes that a stronger kick never does less, which can fail where the atom runs into others or can take them with it. Where that seemed likely, a weaker kick was tried too.", "limits": "This is one site and one direction, and counts only the first flight. What leaves is taken to be neutral, and the electrons stay in their lowest state that was found. Their total spin is free to change, which a real flight may be too quick for, and would then cost more. There are no vibrations, which would spread the threshold, and no spin–orbit coupling, which would lower it for a heavy open-shell atom. It isn't the ion energy at which sputtering begins, since an ion passes on only part of its energy, and that has to be turned outwards.", "check_against_measurements": "Three thresholds in r²SCAN were checked against electron-beam damage. A threshold's largest part is the energy to free an atom, which was checked by 24 elements' cohesive energies, without zero-point or spin–orbit terms. In r²SCAN those are a mean of 0.36 eV (6%) off, and the differences between elements 0.51 eV (25%), of which 94% have the right sign. The three thresholds meet the marks that were set beforehand, and those differences miss theirs, of 20%. Neither check has a surface of this sort, so it's unchecked.", "slab": "Ga₁₂In₁₂Zn₁₂F₈H₆O₄₇, over 116 Å². The slab was cut from a glass that the learned potential PET-MAD-S 1.6 quenched from the melt, and that r²SCAN+rVV10 relaxed to zero stress. Its lower part is held, and carries three split water molecules. That potential placed the water, and annealed the slab, and r²SCAN+rVV10 then chose among several forms. This is one patch of 1.2 nm² of one glass, whose sites differ from each other and from other patches'. All that, and any count in its name, describes the surface as it was first made. A further search with nothing added, on learned potentials and then in DFT, found a rearranged form, which is the start here. Its energy against the first, in eV a cell, is -0.44 in r²SCAN+rVV10, -0.20 in RPBE and -0.43 in rev-vdW-DF2. Back bonds broken: 3 Ga–O, 2 In–O and 1 Zn–O. New ones: 2 In–O, 1 Ga–O and 1 Zn–O. A real surface needn't have this form. The modified layer is the lowest, in r²SCAN+rVV10 in our DFT code, of those that learned potentials proposed after 9,367 trial structures. A plasma leaves a layer that is less ordered, and often thicker. Its lattice is r²SCAN+rVV10's, from our DFT code. Its free atoms were relaxed in r²SCAN in VASP, to a largest force of 0.04 eV/Å.", "threshold_in_r²SCAN": {"eV": 13.8, "between_eV": [13.43, 14.17], "found": "as the middle of those two kicks, to within 2.7%", "the_Ga_leaves_just_above_it_as": "GaFO"}, "the_kicked_atoms": {"about": "In r²SCAN, before the kick. Bonds are judged by distance, up to 1.25 times the covalent radii's sum, but none is counted between a compound's cations, and only one for an H on a non-metal. Bader's charges scatter by about 0.1 e between like atoms.", "kicked_mass_Da": 88.7, "depth_of_the_Ga_under_the_highest_atom_Å": 1.7, "bonds_to_the_rest_Å": {"Ga–O": [1.89, 1.93, 1.95], "Ga–F": [1.92], "F–In": [2.14]}, "bonds_within_the_group_Å": {"Ga–F": [1.93]}, "in_the_way": "Going straight, a kicked Ga would pass 1.47 Å from O 75. They're 1.89 Å apart at rest, and their covalent radii sum to 1.88. That atom is carried off too.", "Bader_charges_e": {"the_kicked_Ga": 1.98, "the_whole_group": 1.25, "mean_of_the_atoms_that_hold_it": {"F": -0.76, "In": 2.05, "O": -1.27}}, "the_slab's_gap_on_these_k_points_eV": 1.98}, "frozen_removal_energy": {"about": "The energy to take the kicked atoms far away with every atom frozen, theirs and the slab's, as single points on the r²SCAN structure. The slab and the free atoms are each neutral, and each the lowest that a few starting spins led to. The other methods start from r²SCAN's electronic states, and only rVV10 has long-range dispersion. Nothing relaxes, so it's more than a desorption energy.", "eV": {"r²SCAN": 9.38, "r²SCAN+rVV10": 9.67, "PBEsol": 9.05, "RPBE": 7.24, "HSE06": 9.38}, "the_methods": "agree that it costs energy", "spread_eV": 2.43, "spread_%_of_r²SCAN's": 25.9, "moments_in_r²SCAN_μB": {"free GaF": 0, "the slab that is left": 2.0}}, "trials_in_r²SCAN": [{"kick_eV": 13.43, "outcome": "the Ga turned back", "after_fs": 282, "steps_calculated": 103, "highest_rise_of_the_group's_centre_Å": 4.27, "gained_by_changes_of_spin_state_eV": 0.01, "drift_of_the_total_energy_%_of_the_kick": 1.7}, {"kick_eV": 14.17, "outcome": "GaFO leaves", "after_fs": 275, "steps_calculated": 105, "highest_rise_of_the_group's_centre_Å": 6.2, "kinetic_energy_along_the_normal_eV": 0.62, "binding_that_remains_eV": 0.15, "spare_eV": 0.26, "drift_of_the_total_energy_%_of_the_kick": 2.3}, {"kick_eV": 16.79, "outcome": "GaFO leaves", "after_fs": 128, "steps_calculated": 62, "highest_rise_of_the_group's_centre_Å": 5.13, "kinetic_energy_along_the_normal_eV": 4.63, "binding_that_remains_eV": 0.26, "spare_eV": 4.19, "drift_of_the_total_energy_%_of_the_kick": 1.1}], "the_slowest_flight_that_left": {"about": "In r²SCAN, after the kick of 14.17 eV. The rise, the kinetic energy and the pull are along the normal, for the centre of mass of the kicked atoms with any ligands that hung on them, less any that have broken away. Their moment is that within the PAW spheres, which hold only part of it.", "columns": ["fs", "rise_Å", "kinetic_energy_eV", "the_cell's_potential_energy_eV", "pull_back_eV_per_Å", "moment_μB"], "rows": [[9.58, 0.52, 12.12, 1.82, 6.59, 0.0], [20.52, 1.04, 9.08, 3.67, 4.66, 0.0], [32.73, 1.55, 7.12, 5.71, 3.1, 0.0], [46.6, 2.07, 5.74, 7.06, 2.21, 0.0], [61.71, 2.58, 4.92, 7.97, 1.24, 0.0], [78.16, 3.08, 3.69, 9.26, 3.51, 0.0], [96.14, 3.53, 2.15, 9.93, 2.38, 0.0], [120.14, 4.05, 1.97, 10.41, 3.03, 0.0], [146.6, 4.51, 1.45, 9.87, -1.69, 0.0], [180.91, 5.03, 1.09, 10.34, -4.69, 0.0], [218.61, 5.52, 0.67, 10.99, -6.56, 0.0], [260.04, 6.01, 0.67, 10.13, -3.78, 0.0]], "hardest_pull_eV_per_Å": 6.64, "at_a_rise_of_Å": 0.61, "as_GaFO_comes_clear": {"angle_from_the_normal_deg": 44, "kinetic_energy_of_its_sideways_motion_eV": 0.6, "kinetic_energy_of_its_rotation_and_vibration_eV": 0.36, "kinetic_energy_of_the_slab_eV": 2.36, "largest_move_of_an_atom_of_the_slab_Å": 0.9}}, "tests_of_the_method": {"The frozen removal energy in r²SCAN on a shifted 2×2 mesh": {"eV": 9.38, "difference_eV": 0.01, "difference_%": 0.1}, "The frozen removal energy in r²SCAN with harder or semicore PAW files at 600 eV": {"eV": 9.36, "difference_eV": -0.02, "difference_%": -0.2}}, "structure": {"about": "In Å, with atoms counted from 0.", "cell": [[10.829, 0.0, 0.0], [0.318, 10.751, 0.0], [0.0, 0.0, 25.2]], "symbols": ["O", "O", "Zn", "Zn", "O", "In", "In", "O", "O", "O", "Zn", "O", "O", "In", "Ga", "Ga", "O", "O", "O", "O", "O", "Zn", "O", "In", "In", "O", "O", "O", "O", "In", "O", "In", "Zn", "O", "Ga", "Zn", "In", "O", "Zn", "O", "O", "H", "H", "O", "H", "H", "O", "H", "H", "In", "O", "O", "O", "O", "Ga", "O", "O", "Zn", "O", "O", "Ga", "O", "O", "O", "O", "Ga", "Ga", "In", "Zn", "Zn", "In", "In", "Ga", "O", "O", "O", "Ga", "O", "O", "Zn", "Zn", "O", "O", "O", "O", "Ga", "Ga", "Ga", "F", "F", "F", "F", "F", "F", "O", "F", "F"], "positions": [[8.868, 9.608, 3.05], [4.489, 2.702, 5.114], [3.717, 7.121, 3.902], [6.086, 3.032, 4.03], [6.423, 4.947, 3.963], [3.377, 4.463, 5.578], [2.622, 1.39, 5.402], [1.716, 3.176, 5.243], [3.888, 10.652, 4.162], [0.259, 7.92, 5.051], [0.766, 6.134, 4.088], [2.601, 5.678, 4.016], [10.501, 5.272, 5.447], [7.698, 0.346, 4.124], [4.83, 9.322, 5.173], [9.493, 8.29, 4.071], [5.386, 7.717, 4.442], [3.435, 8.628, 6.243], [8.09, 4.944, 6.619], [6.345, 10.305, 5.376], [8.415, 7.617, 5.45], [1.709, 9.127, 5.236], [9.246, 10.39, 5.787], [6.727, 6.307, 5.645], [10.23, 7.105, 6.838], [7.258, 2.042, 5.269], [2.184, 5.177, 7.183], [3.678, 0.929, 7.12], [9.913, 2.411, 6.734], [0.573, 3.853, 6.89], [4.987, 5.459, 6.582], [7.68, 9.351, 6.783], [4.381, 7.154, 7.381], [0.994, 0.127, 5.881], [10.218, 0.599, 6.681], [8.079, 2.971, 6.749], [5.629, 1.426, 6.6], [6.286, 7.765, 7.385], [2.419, 8.978, 7.968], [6.467, 2.804, 7.964], [10.09, 6.826, 2.95], [9.985, 6.903, 2.0], [9.552, 5.044, 5.396], [6.706, 1.677, 2.732], [6.159, 1.301, 2.038], [6.772, 5.285, 3.134], [2.513, 8.651, 3.381], [1.832, 8.44, 2.737], [3.297, 10.146, 3.561], [2.413, 5.446, 9.246], [0.561, 8.52, 7.853], [3.322, 7.391, 8.933], [10.42, 5.438, 8.22], [7.199, 5.723, 9.251], [10.274, 9.308, 9.122], [8.782, 8.286, 8.443], [6.592, 0.105, 8.005], [5.839, 4.641, 8.21], [2.882, 10.216, 9.389], [1.446, 2.212, 8.158], [2.875, 1.182, 8.754], [9.846, 0.316, 8.516], [4.359, 4.662, 9.54], [3.514, 1.957, 10.302], [8.786, 3.004, 9.341], [8.815, 4.88, 8.902], [7.125, 7.553, 9.081], [7.308, 1.397, 9.429], [4.169, 8.631, 10.208], [9.599, 0.384, 11.849], [1.994, 2.526, 11.827], [10.665, 2.171, 9.414], [4.709, 3.304, 10.693], [8.36, 7.928, 11.633], [0.411, 1.252, 11.161], [10.304, 6.421, 12.803], [7.86, 3.691, 11.642], [7.956, -0.018, 10.835], [1.151, 3.987, 10.384], [10.362, 8.244, 12.238], [1.892, 10.267, 11.2], [6.439, 2.764, 10.894], [6.087, 8.594, 10.194], [9.242, 4.956, 10.915], [10.961, 9.354, 10.806], [8.49, 6.235, 12.29], [7.205, 9.362, 11.497], [0.227, 5.163, 11.604], [1.329, 6.509, 10.795], [6.215, 9.861, 12.861], [9.803, -0.868, 13.308], [0.897, 3.967, 12.96], [3.758, 3.689, 12.272], [13.898, 8.806, 11.75], [7.3, 4.994, 12.771], [8.909, 2.325, 12.29], [2.414, 0.716, 12.701]], "held_atoms": [0, 1, 2, 3, 4, 5, 6, 7, 8, 9, 10, 11, 12, 13, 14, 15, 16, 17, 18, 19, 20, 21, 22, 23, 24, 25, 26, 27, 28, 29, 30, 31, 32, 33, 34, 35, 36, 37, 38, 39, 40, 41, 42, 43, 44, 45, 46, 47, 48], "kicked_atoms": [87, 91], "direction_of_the_kick": [0, 0, 1], "moves_of_over_0.2_Å_by_the_end_of_the_trial_at_14.17_eV": {"In 49": [-0.15, -0.09, 0.2], "O 52": [0.04, -0.3, 0.28], "O 58": [0.25, -0.22, -0.04], "O 59": [0.2, 0.0, 0.14], "Ga 60": [0.17, -0.19, 0.03], "O 62": [0.03, -0.17, -0.17], "O 63": [0.29, -0.18, -0.1], "O 64": [0.1, -0.11, 0.36], "Ga 65": [0.26, -0.14, 0.71], "In 67": [0.25, -0.15, 0.11], "Zn 68": [0.26, -0.15, -0.03], "Zn 69": [0.23, -0.16, 0.14], "In 70": [0.3, -0.23, -0.18], "In 71": [0.21, 0.16, 0.04], "Ga 72": [0.17, -0.06, -0.15], "O 73": [0.36, -0.34, 0.76], "O 74": [0.31, -0.27, -0.22], "O 75": [-0.47, -0.73, 3.3], "Ga 76": [-0.09, -0.32, 0.61], "O 77": [0.11, -0.19, 0.26], "O 78": [0.08, -0.26, 0.22], "Zn 79": [0.3, -0.44, -0.42], "Zn 80": [0.03, -0.25, -0.14], "O 81": [0.09, -0.18, 0.19], "O 82": [0.28, -0.25, 0.23], "O 83": [-0.24, -0.22, 0.55], "O 84": [0.01, -0.13, -0.19], "Ga 85": [-0.23, -0.3, 0.42], "Ga 86": [0.25, -0.23, 0.29], "Ga 87": [-0.97, 1.07, 6.15], "F 88": [-0.66, 0.14, 0.0], "F 89": [0.41, -0.55, 0.47], "F 90": [0.56, -0.37, -0.23], "F 91": [-1.69, 2.68, 6.37], "F 92": [0.1, 0.0, -0.2], "O 94": [0.03, -0.33, 0.73], "F 95": [-0.12, -0.37, 0.56], "F 96": [0.34, 0.36, 0.45]}}, "run_times": ["r²SCAN relaxation in VASP (97 atoms): 1,953 s on 16 vCPUs (AMD EPYC).", "single point in VASP (r²SCAN), 8 runs (94 to 97 atoms): 297 to 1,558 s each on 16 vCPUs (AMD EPYC, Intel Xeon).", "single points of a free atom or molecule in VASP, in several spin states (r²SCAN), 4 runs (2 to 3 atoms): 82 to 123 s each on 16 vCPUs (AMD EPYC).", "a leg of a r²SCAN trajectory in VASP, 13 runs (97 atoms): 2,335 to 5,367 s each on 16 vCPUs (AMD EPYC, Intel Xeon).", "single points in VASP (r²SCAN, r²SCAN+rVV10, PBEsol, RPBE), 2 runs (95 to 97 atoms): 330 to 915 s each on 16 vCPUs (AMD EPYC).", "single points of a free atom or molecule in VASP, in several spin states (r²SCAN, r²SCAN+rVV10, PBEsol, RPBE) (2 atoms): 90 s on 16 vCPUs (AMD EPYC).", "r²SCAN single point in VASP, with Bader's charges by critic2 (97 atoms): 388 s on 16 vCPUs (AMD EPYC).", "single points in VASP (r²SCAN, HSE06), 2 runs (95 to 97 atoms): 955 to 2,588 s each on 16 vCPUs (AMD EPYC).", "single points of a free atom or molecule in VASP, in several spin states (r²SCAN, HSE06) (2 atoms): 88 s on 16 vCPUs (AMD EPYC)."]}